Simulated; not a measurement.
{"material": "monolayer BiOBr on Ti(0001)", "family": "contacts to monolayer semiconductors", "design": {"channel": "BiOBr", "contact": "Ti", "face": null}, "system": "monolayer BiOBr on Ti(0001)", "channel": "BiOBr", "contact": "Ti", "contact_structure": "hcp", "contact_face": "(0001)", "method": "One unstrained sheet on a slab of the contact, relaxed in r²SCAN+rVV10 by our DFT code, with 0.1 eV of Gaussian smearing, from a structure that the learned potential PET-MAD had chosen and relaxed. The Fermi level and the electrostatic potential are from r²SCAN+rVV10 single points in our DFT code. The work of separation is from r²SCAN+rVV10 single points on the whole and its two parts, in our DFT code. The free sheet's HSE06 band edges, from our DFT code, with spin–orbit shifts from HSE06 runs with and without the coupling in our DFT code, are placed by the electrostatic potential at the sheet's innermost atoms. The values are the cells' weighted mean. The check against measurements used spin–orbit shifts from r²SCAN+rVV10 in VASP, and wasn't repeated with the shifts that are used here.", "check_against_measurements": {"summary": "Against published spectra of 18 monolayers on clean conductors (such as those of Bruix et al.), hole barriers were 0.20 eV off (root mean square, and 0.64 at worst), and the change from one channel to another 0.13 eV off, while three monolayer transistors' electron barriers (Xing et al. and Liu et al.) were 0.16 to 0.63 eV under the calculated ones. The change from one contact to another is much less sure: in those spectra it was 0.23 eV off, no better than predicting no change (0.20), and in devices, mostly of thicker flakes that were calculated as one sheet, it was 0.34 eV off against 0.42, a gain that rests on one laboratory's series, with only 5 of 14 large calculated changes measured at half their size or more. One more measured contact gave no result, as its relaxation didn't settle. A later comparison, with one spectrum each of MoSSe, WSSe, PtTe₂, phosphorene, arsenene and PbI₂ (such as that of Sakano et al.), was worse: their hole barriers were 0.38 eV off (0.73 for phosphorene), and a change of channel 0.41 eV, against 0.73 for predicting none. Beyond those, only the dichalcogenides of Mo and W, PtSe₂, InSe and GaSe were compared. The other properties, the metallic compounds and most of the other contacts weren't.", "properties": {"electron barrier": {"bar": "missed, with an error of 0.23 eV in a change of contact in spectra, against 0.20 for predicting no change, though it met the bar in devices and, over all the spectra, for a change of channel", "least_change_taken_as_resolved": "0.45 eV"}, "hole barrier": {"bar": "missed, with an error of 0.23 eV in a change of contact in spectra, against 0.20 for predicting no change, though it met the bar in devices and, over all the spectra, for a change of channel", "least_change_taken_as_resolved": "0.45 eV"}}, "failed": {"a barrier's change between two contacts, against spectra": "an error in a change of 0.23 eV, against a bar of 0.40 and 0.20 for predicting no change, though it beat that against devices"}}, "limits": "This is an ideal, clean and static contact to an undoped sheet, unlike a metal that is evaporated straight onto one. The free sheet's edges are moved rigidly, which leaves out the contact's screening of the gap and the mixing of their states. Barriers read from transistors can be far lower. Only pure Fe, Co and Ni have spin, and no charge density wave is looked for, though a contact's free top layer can relax into one. The sheet can shift one thin slab's work function by up to about 0.3 eV.", "caution": "Some of these results are doubtful; see the notes after them.", "definitions": "The electron barrier is the sheet's conduction edge less the Fermi level, and the hole barrier the Fermi level less its valence edge. The spacing is between the two facing planes of atoms. The work of separation parts the two without letting either relax.", "free_sheet": {"structure": "matlockite type", "lattice_A": [3.898, 3.898], "ionisation_energy_eV": 7.879, "electron_affinity_eV": 4.886}, "values": {"electron_barrier_eV": 0.093, "hole_barrier_eV": 2.901, "work_function_of_slab_underside_eV": 4.756, "vacuum_level_change_on_adding_sheet_eV": 0.266, "rigid_work_of_separation_J_per_m2": 3.736, "spacing_between_outer_planes_A": 2.052}, "cells": [{"contact_thickness": "4 planes", "contact_strains": [-0.0036, -0.0412], "area_A2": 106.39, "weight": 0.5, "values": {"electron_barrier_eV": 0.104, "hole_barrier_eV": 2.89, "work_function_of_slab_underside_eV": 4.746, "vacuum_level_change_on_adding_sheet_eV": 0.289, "rigid_work_of_separation_J_per_m2": 3.728, "spacing_between_outer_planes_A": 2.053}, "largest_force_eV_per_A": 0.029, "structure_from_learned_potential": {"cell_A": [[3.898, 7.797, 0.0], [-11.695, 3.898, 0.0], [0.0, 0.0, 29.781]], "symbols": ["Bi", "Br", "Bi", "O", "O", "Br", "Bi", "Br", "Bi", "O", "O", "Br", "Bi", "Br", "Bi", "O", "O", "Br", "Bi", "Br", "Bi", "O", "O", "Br", "Bi", "Br", "Bi", "O", "O", "Br", "Bi", "Br", "Bi", "O", "O", "Br", "Bi", "Br", "Bi", "O", "O", "Br", "Ti", "Ti", "Ti", "Ti", "Ti", "Ti", "Ti", "Ti", "Ti", "Ti", "Ti", "Ti", "Ti", "Ti", "Ti", "Ti", "Ti", "Ti", "Ti", "Ti", "Ti", "Ti", "Ti", "Ti", "Ti", "Ti", "Ti", "Ti", "Ti", "Ti", "Ti", "Ti", "Ti", "Ti", "Ti", "Ti", "Ti", "Ti", "Ti", "Ti", "Ti", "Ti", "Ti", "Ti", "Ti", "Ti", "Ti", "Ti", "Ti", "Ti", "Ti", "Ti", "Ti", "Ti", "Ti", "Ti", "Ti", "Ti", "Ti", "Ti"], "positions_A": [[-12.332, 7.166, 21.204], [-10.5, 9.257, 22.768], [-10.445, 9.004, 18.713], [-12.415, 9.154, 19.815], [-10.463, 7.334, 20.011], [-12.878, 7.709, 15.945], [-12.339, 11.12, 21.13], [-10.563, 13.08, 22.734], [-10.296, 13.076, 18.782], [-12.327, 13.087, 19.731], [-10.45, 11.081, 19.743], [-11.796, 12.007, 16.11], [-8.557, 7.171, 21.142], [-6.515, 9.108, 22.735], [-6.592, 9.271, 18.712], [-8.538, 9.186, 19.781], [-6.621, 7.276, 19.701], [-6.144, 7.572, 15.967], [-8.417, 11.155, 21.145], [-6.54, 13.051, 22.781], [-5.464, 14.062, 16.468], [-8.596, 13.067, 20.044], [-6.545, 10.994, 19.959], [-8.469, 10.524, 16.008], [-4.688, 3.402, 21.067], [-2.672, 5.348, 22.65], [-2.665, 5.246, 18.747], [-4.548, 5.29, 19.805], [-2.636, 3.33, 19.836], [-4.758, 3.712, 16.139], [-4.661, 7.192, 21.042], [-2.639, 9.119, 22.597], [-2.598, 9.197, 18.655], [-4.575, 9.128, 19.672], [-2.606, 7.25, 19.744], [-3.061, 6.786, 15.954], [-4.624, 11.162, 21.073], [-2.554, 13.065, 22.726], [-3.178, 13.224, 18.348], [-4.533, 13.082, 19.99], [-2.677, 11.064, 19.739], [-4.439, 10.441, 16.09], [0.217, 0.101, 13.885], [1.394, 2.636, 13.938], [-1.508, 2.315, 13.791], [-4.242, 2.085, 14.032], [2.691, 5.103, 13.908], [-0.123, 5.035, 13.818], [-3.048, 4.767, 14.142], [-5.864, 4.488, 13.845], [-8.744, 4.313, 14.068], [1.318, 7.503, 14.02], [-1.586, 7.354, 13.92], [-4.594, 7.093, 13.876], [-7.542, 6.768, 13.949], [-3.238, 9.636, 13.85], [-6.066, 9.41, 14.054], [-1.473, 0.693, 11.659], [-0.173, 3.292, 11.659], [-3.032, 3.032, 11.659], [-5.891, 2.772, 11.659], [1.126, 5.891, 11.659], [-1.733, 5.631, 11.659], [-4.592, 5.371, 11.659], [-7.45, 5.111, 11.659], [-10.309, 4.851, 11.659], [-0.433, 8.23, 11.659], [-3.292, 7.97, 11.659], [-6.151, 7.71, 11.659], [-9.01, 7.45, 11.659], [-4.851, 10.309, 11.659], [-7.71, 10.049, 11.659], [0.0, 0.0, 9.212], [1.3, 2.599, 9.212], [-1.559, 2.339, 9.212], [-4.418, 2.079, 9.212], [2.599, 5.198, 9.212], [-0.26, 4.938, 9.212], [-3.119, 4.678, 9.212], [-5.978, 4.418, 9.212], [-8.836, 4.158, 9.212], [1.04, 7.537, 9.212], [-1.819, 7.277, 9.212], [-4.678, 7.017, 9.212], [-7.537, 6.757, 9.212], [-3.379, 9.616, 9.212], [-6.238, 9.356, 9.212], [-1.473, 0.693, 7.0], [-0.173, 3.292, 7.0], [-3.032, 3.032, 7.0], [-5.891, 2.772, 7.0], [1.126, 5.891, 7.0], [-1.733, 5.631, 7.0], [-4.592, 5.371, 7.0], [-7.45, 5.111, 7.0], [-10.309, 4.851, 7.0], [-0.433, 8.23, 7.0], [-3.292, 7.97, 7.0], [-6.151, 7.71, 7.0], [-9.01, 7.45, 7.0], [-4.851, 10.309, 7.0], [-7.71, 10.049, 7.0]]}, "structure_after_dft": {"cell_A": [[3.898, 7.797, 0.0], [-11.695, 3.898, 0.0], [0.0, 0.0, 29.781]], "symbols": ["Bi", "Br", "Bi", "O", "O", "Br", "Bi", "Br", "Bi", "O", "O", "Br", "Bi", "Br", "Bi", "O", "O", "Br", "Bi", "Br", "Bi", "O", "O", "Br", "Bi", "Br", "Bi", "O", "O", "Br", "Bi", "Br", "Bi", "O", "O", "Br", "Bi", "Br", "Bi", "O", "O", "Br", "Ti", "Ti", "Ti", "Ti", "Ti", "Ti", "Ti", "Ti", "Ti", "Ti", "Ti", "Ti", "Ti", "Ti", "Ti", "Ti", "Ti", "Ti", "Ti", "Ti", "Ti", "Ti", "Ti", "Ti", "Ti", "Ti", "Ti", "Ti", "Ti", "Ti", "Ti", "Ti", "Ti", "Ti", "Ti", "Ti", "Ti", "Ti", "Ti", "Ti", "Ti", "Ti", "Ti", "Ti", "Ti", "Ti", "Ti", "Ti", "Ti", "Ti", "Ti", "Ti", "Ti", "Ti", "Ti", "Ti", "Ti", "Ti", "Ti", "Ti"], "positions_A": [[-11.935, 7.294, 21.208], [-10.105, 9.352, 22.748], [-10.139, 9.2, 18.75], [-12.078, 9.346, 19.894], [-10.116, 7.482, 19.978], [-12.757, 7.762, 15.824], [-12.013, 11.312, 21.237], [-10.068, 13.157, 22.824], [-9.954, 13.201, 18.807], [-11.87, 13.26, 19.867], [-10.082, 11.188, 19.786], [-11.898, 11.938, 16.162], [-8.096, 7.298, 21.057], [-6.151, 9.318, 22.884], [-6.126, 9.392, 18.818], [-8.177, 9.283, 19.717], [-6.117, 7.611, 20.005], [-6.58, 7.918, 15.774], [-8.056, 11.27, 21.207], [-6.222, 13.195, 22.783], [-5.662, 13.72, 16.38], [-8.252, 13.164, 20.054], [-6.171, 11.092, 20.075], [-8.643, 10.768, 16.085], [-4.195, 3.564, 21.272], [-2.15, 5.501, 22.802], [-2.324, 5.489, 18.856], [-4.053, 5.47, 20.067], [-2.211, 3.49, 19.815], [-4.614, 3.673, 16.036], [-4.272, 7.406, 21.218], [-2.146, 9.276, 22.812], [-2.237, 9.564, 18.781], [-4.129, 9.385, 19.843], [-2.214, 7.487, 19.851], [-3.272, 6.792, 15.936], [-4.224, 11.373, 21.188], [-2.141, 13.26, 22.812], [-3.292, 12.897, 17.981], [-4.156, 13.196, 19.992], [-2.148, 11.174, 20.135], [-4.341, 10.306, 15.839], [0.184, 0.128, 13.931], [1.313, 2.696, 13.864], [-1.497, 2.296, 13.751], [-4.219, 1.983, 14.05], [2.727, 5.201, 13.997], [-0.092, 5.088, 13.734], [-3.048, 4.748, 14.036], [-5.891, 4.414, 13.845], [-8.765, 4.233, 13.913], [1.291, 7.52, 14.103], [-1.611, 7.351, 13.987], [-4.734, 7.004, 13.849], [-7.544, 6.624, 13.849], [-3.165, 9.593, 13.735], [-5.998, 9.43, 13.828], [-1.473, 0.693, 11.619], [-0.173, 3.292, 11.619], [-3.032, 3.032, 11.619], [-5.891, 2.772, 11.619], [1.126, 5.891, 11.619], [-1.733, 5.631, 11.619], [-4.592, 5.371, 11.619], [-7.45, 5.111, 11.619], [-10.309, 4.851, 11.619], [-0.433, 8.23, 11.619], [-3.292, 7.97, 11.619], [-6.151, 7.71, 11.619], [-9.01, 7.45, 11.619], [-4.851, 10.309, 11.619], [-7.71, 10.049, 11.619], [0.0, 0.0, 9.18], [1.3, 2.599, 9.18], [-1.559, 2.339, 9.18], [-4.418, 2.079, 9.18], [2.599, 5.198, 9.18], [-0.26, 4.938, 9.18], [-3.119, 4.678, 9.18], [-5.978, 4.418, 9.18], [-8.836, 4.158, 9.18], [1.04, 7.537, 9.18], [-1.819, 7.277, 9.18], [-4.678, 7.017, 9.18], [-7.537, 6.757, 9.18], [-3.379, 9.616, 9.18], [-6.238, 9.356, 9.18], [-1.473, 0.693, 6.976], [-0.173, 3.292, 6.976], [-3.032, 3.032, 6.976], [-5.891, 2.772, 6.976], [1.126, 5.891, 6.976], [-1.733, 5.631, 6.976], [-4.592, 5.371, 6.976], [-7.45, 5.111, 6.976], [-10.309, 4.851, 6.976], [-0.433, 8.23, 6.976], [-3.292, 7.97, 6.976], [-6.151, 7.71, 6.976], [-9.01, 7.45, 6.976], [-4.851, 10.309, 6.976], [-7.71, 10.049, 6.976]]}}, {"contact_thickness": "5 planes", "contact_strains": [-0.0036, -0.0412], "area_A2": 106.39, "weight": 0.5, "values": {"electron_barrier_eV": 0.082, "hole_barrier_eV": 2.911, "work_function_of_slab_underside_eV": 4.765, "vacuum_level_change_on_adding_sheet_eV": 0.244, "rigid_work_of_separation_J_per_m2": 3.745, "spacing_between_outer_planes_A": 2.051}, "largest_force_eV_per_A": 0.039, "structure_from_learned_potential": {"cell_A": [[3.898, 7.797, 0.0], [-11.695, 3.898, 0.0], [0.0, 0.0, 32.115]], "symbols": ["Bi", "Br", "Bi", "O", "O", "Br", "Bi", "Br", "Bi", "O", "O", "Br", "Bi", "Br", "Bi", "O", "O", "Br", "Bi", "Br", "Bi", "O", "O", "Br", "Bi", "Br", "Bi", "O", "O", "Br", "Bi", "Br", "Bi", "O", "O", "Br", "Bi", "Br", "Bi", "O", "O", "Br", "Ti", "Ti", "Ti", "Ti", "Ti", "Ti", "Ti", "Ti", "Ti", "Ti", "Ti", "Ti", "Ti", "Ti", "Ti", "Ti", "Ti", "Ti", "Ti", "Ti", "Ti", "Ti", "Ti", "Ti", "Ti", "Ti", "Ti", "Ti", "Ti", "Ti", "Ti", "Ti", "Ti", "Ti", "Ti", "Ti", "Ti", "Ti", "Ti", "Ti", "Ti", "Ti", "Ti", "Ti", "Ti", "Ti", "Ti", "Ti", "Ti", "Ti", "Ti", "Ti", "Ti", "Ti", "Ti", "Ti", "Ti", "Ti", "Ti", "Ti", "Ti", "Ti", "Ti", "Ti", "Ti", "Ti", "Ti", "Ti", "Ti", "Ti", "Ti", "Ti", "Ti", "Ti", "Ti"], "positions_A": [[-12.29, 7.18, 23.532], [-10.464, 9.276, 25.099], [-10.419, 9.021, 21.045], [-12.38, 9.171, 22.15], [-10.418, 7.351, 22.348], [-12.887, 7.712, 18.307], [-12.305, 11.142, 23.46], [-10.526, 13.101, 25.068], [-10.26, 13.098, 21.118], [-12.295, 13.108, 22.075], [-10.418, 11.101, 22.076], [-11.824, 12.003, 18.502], [-8.51, 7.21, 23.482], [-6.469, 9.141, 25.082], [-6.543, 9.307, 21.06], [-8.503, 9.21, 22.118], [-6.573, 7.308, 22.055], [-6.169, 7.537, 18.36], [-8.395, 11.177, 23.488], [-6.496, 13.079, 25.115], [-5.452, 13.973, 18.819], [-8.551, 13.083, 22.37], [-6.508, 11.022, 22.325], [-8.517, 10.518, 18.378], [-4.636, 3.424, 23.408], [-2.632, 5.363, 24.982], [-2.636, 5.268, 21.087], [-4.52, 5.316, 22.15], [-2.605, 3.351, 22.178], [-4.774, 3.71, 18.525], [-4.611, 7.222, 23.395], [-2.593, 9.153, 24.934], [-2.568, 9.219, 20.996], [-4.529, 9.172, 22.033], [-2.574, 7.268, 22.094], [-3.072, 6.764, 18.304], [-4.592, 11.192, 23.433], [-2.516, 13.101, 25.065], [-3.08, 13.209, 20.752], [-4.485, 13.11, 22.346], [-2.635, 11.113, 22.048], [-4.45, 10.433, 18.441], [0.204, 0.119, 16.262], [1.382, 2.654, 16.303], [-1.532, 2.312, 16.162], [-4.257, 2.074, 16.424], [2.682, 5.133, 16.24], [-0.136, 5.048, 16.184], [-3.055, 4.751, 16.494], [-5.886, 4.484, 16.226], [-8.776, 4.307, 16.413], [1.312, 7.525, 16.411], [-1.584, 7.342, 16.292], [-4.617, 7.088, 16.252], [-7.565, 6.751, 16.325], [-3.251, 9.612, 16.202], [-6.072, 9.394, 16.434], [-1.473, 0.693, 14.022], [-0.173, 3.292, 14.022], [-3.032, 3.032, 14.022], [-5.891, 2.772, 14.022], [1.126, 5.891, 14.022], [-1.733, 5.631, 14.022], [-4.592, 5.371, 14.022], [-7.45, 5.111, 14.022], [-10.309, 4.851, 14.022], [-0.433, 8.23, 14.022], [-3.292, 7.97, 14.022], [-6.151, 7.71, 14.022], [-9.01, 7.45, 14.022], [-4.851, 10.309, 14.022], [-7.71, 10.049, 14.022], [0.0, 0.0, 11.625], [1.3, 2.599, 11.625], [-1.559, 2.339, 11.625], [-4.418, 2.079, 11.625], [2.599, 5.198, 11.625], [-0.26, 4.938, 11.625], [-3.119, 4.678, 11.625], [-5.978, 4.418, 11.625], [-8.836, 4.158, 11.625], [1.04, 7.537, 11.625], [-1.819, 7.277, 11.625], [-4.678, 7.017, 11.625], [-7.537, 6.757, 11.625], [-3.379, 9.616, 11.625], [-6.238, 9.356, 11.625], [-1.473, 0.693, 9.215], [-0.173, 3.292, 9.215], [-3.032, 3.032, 9.215], [-5.891, 2.772, 9.215], [1.126, 5.891, 9.215], [-1.733, 5.631, 9.215], [-4.592, 5.371, 9.215], [-7.45, 5.111, 9.215], [-10.309, 4.851, 9.215], [-0.433, 8.23, 9.215], [-3.292, 7.97, 9.215], [-6.151, 7.71, 9.215], [-9.01, 7.45, 9.215], [-4.851, 10.309, 9.215], [-7.71, 10.049, 9.215], [0.0, 0.0, 7.0], [1.3, 2.599, 7.0], [-1.559, 2.339, 7.0], [-4.418, 2.079, 7.0], [2.599, 5.198, 7.0], [-0.26, 4.938, 7.0], [-3.119, 4.678, 7.0], [-5.978, 4.418, 7.0], [-8.836, 4.158, 7.0], [1.04, 7.537, 7.0], [-1.819, 7.277, 7.0], [-4.678, 7.017, 7.0], [-7.537, 6.757, 7.0], [-3.379, 9.616, 7.0], [-6.238, 9.356, 7.0]]}, "structure_after_dft": {"cell_A": [[3.898, 7.797, 0.0], [-11.695, 3.898, 0.0], [0.0, 0.0, 32.115]], "symbols": ["Bi", "Br", "Bi", "O", "O", "Br", "Bi", "Br", "Bi", "O", "O", "Br", "Bi", "Br", "Bi", "O", "O", "Br", "Bi", "Br", "Bi", "O", "O", "Br", "Bi", "Br", "Bi", "O", "O", "Br", "Bi", "Br", "Bi", "O", "O", "Br", "Bi", "Br", "Bi", "O", "O", "Br", "Ti", "Ti", "Ti", "Ti", "Ti", "Ti", "Ti", "Ti", "Ti", "Ti", "Ti", "Ti", "Ti", "Ti", "Ti", "Ti", "Ti", "Ti", "Ti", "Ti", "Ti", "Ti", "Ti", "Ti", "Ti", "Ti", "Ti", "Ti", "Ti", "Ti", "Ti", "Ti", "Ti", "Ti", "Ti", "Ti", "Ti", "Ti", "Ti", "Ti", "Ti", "Ti", "Ti", "Ti", "Ti", "Ti", "Ti", "Ti", "Ti", "Ti", "Ti", "Ti", "Ti", "Ti", "Ti", "Ti", "Ti", "Ti", "Ti", "Ti", "Ti", "Ti", "Ti", "Ti", "Ti", "Ti", "Ti", "Ti", "Ti", "Ti", "Ti", "Ti", "Ti", "Ti", "Ti"], "positions_A": [[-12.012, 7.256, 23.552], [-10.181, 9.313, 25.098], [-10.211, 9.164, 21.095], [-12.158, 9.305, 22.24], [-10.192, 7.448, 22.328], [-12.815, 7.776, 18.221], [-12.082, 11.267, 23.592], [-10.141, 13.114, 25.168], [-10.032, 13.157, 21.152], [-11.946, 13.211, 22.217], [-10.158, 11.146, 22.135], [-11.948, 11.881, 18.458], [-8.172, 7.263, 23.409], [-6.222, 9.287, 25.236], [-6.196, 9.351, 21.17], [-8.249, 9.243, 22.064], [-6.188, 7.577, 22.364], [-6.665, 7.962, 18.129], [-8.125, 11.232, 23.553], [-6.299, 13.16, 25.126], [-5.725, 13.738, 18.746], [-8.328, 13.126, 22.395], [-6.242, 11.056, 22.42], [-8.693, 10.8, 18.477], [-4.273, 3.529, 23.625], [-2.222, 5.46, 25.156], [-2.407, 5.45, 21.209], [-4.127, 5.437, 22.432], [-2.295, 3.447, 22.16], [-4.643, 3.637, 18.407], [-4.347, 7.374, 23.58], [-2.216, 9.239, 25.163], [-2.292, 9.505, 21.14], [-4.196, 9.352, 22.189], [-2.287, 7.454, 22.202], [-3.331, 6.796, 18.302], [-4.291, 11.341, 23.525], [-2.21, 13.223, 25.165], [-3.347, 12.897, 20.314], [-4.222, 13.168, 22.338], [-2.216, 11.132, 22.478], [-4.373, 10.314, 18.226], [0.166, 0.129, 16.335], [1.315, 2.694, 16.203], [-1.49, 2.308, 16.144], [-4.256, 1.988, 16.376], [2.733, 5.212, 16.392], [-0.1, 5.068, 16.14], [-3.076, 4.738, 16.411], [-5.915, 4.414, 16.234], [-8.791, 4.236, 16.295], [1.278, 7.538, 16.412], [-1.696, 7.344, 16.305], [-4.781, 6.995, 16.224], [-7.565, 6.617, 16.213], [-3.23, 9.592, 16.122], [-6.027, 9.442, 16.192], [-1.473, 0.693, 13.97], [-0.173, 3.292, 13.97], [-3.032, 3.032, 13.97], [-5.891, 2.772, 13.97], [1.126, 5.891, 13.97], [-1.733, 5.631, 13.97], [-4.592, 5.371, 13.97], [-7.45, 5.111, 13.97], [-10.309, 4.851, 13.97], [-0.433, 8.23, 13.97], [-3.292, 7.97, 13.97], [-6.151, 7.71, 13.97], [-9.01, 7.45, 13.97], [-4.851, 10.309, 13.97], [-7.71, 10.049, 13.97], [0.0, 0.0, 11.607], [1.3, 2.599, 11.607], [-1.559, 2.339, 11.607], [-4.418, 2.079, 11.607], [2.599, 5.198, 11.607], [-0.26, 4.938, 11.607], [-3.119, 4.678, 11.607], [-5.978, 4.418, 11.607], [-8.836, 4.158, 11.607], [1.04, 7.537, 11.607], [-1.819, 7.277, 11.607], [-4.678, 7.017, 11.607], [-7.537, 6.757, 11.607], [-3.379, 9.616, 11.607], [-6.238, 9.356, 11.607], [-1.473, 0.693, 9.189], [-0.173, 3.292, 9.189], [-3.032, 3.032, 9.189], [-5.891, 2.772, 9.189], [1.126, 5.891, 9.189], [-1.733, 5.631, 9.189], [-4.592, 5.371, 9.189], [-7.45, 5.111, 9.189], [-10.309, 4.851, 9.189], [-0.433, 8.23, 9.189], [-3.292, 7.97, 9.189], [-6.151, 7.71, 9.189], [-9.01, 7.45, 9.189], [-4.851, 10.309, 9.189], [-7.71, 10.049, 9.189], [0.0, 0.0, 6.988], [1.3, 2.599, 6.988], [-1.559, 2.339, 6.988], [-4.418, 2.079, 6.988], [2.599, 5.198, 6.988], [-0.26, 4.938, 6.988], [-3.119, 4.678, 6.988], [-5.978, 4.418, 6.988], [-8.836, 4.158, 6.988], [1.04, 7.537, 6.988], [-1.819, 7.277, 6.988], [-4.678, 7.017, 6.988], [-7.537, 6.757, 6.988], [-3.379, 9.616, 6.988], [-6.238, 9.356, 6.988]]}}], "notes_on_the_results": {"notes": ["a bond in the sheet has changed by over 10%, so the barriers only say where the free sheet's edges would lie"]}, "run_times": ["starting structure from the learned potential PET-MAD, 2 runs (102 to 117 atoms): 107 to 184 s each on 16 vCPUs (AMD EPYC).", "r²SCAN+rVV10 relaxation in our DFT code, 2 runs (102 to 117 atoms): 1,127 to 1,481 s each on 60 vCPUs (AMD EPYC).", "r²SCAN+rVV10 single point in our DFT code, 2 runs (102 to 117 atoms): 265 to 300 s each on 60 vCPUs (AMD EPYC).", "r²SCAN+rVV10 single points on the whole and its two parts in our DFT code, 2 runs (102 to 117 atoms): 237 to 419 s each on 60 vCPUs (Intel Xeon).", "HSE06 run on the free sheet of BiOBr for its spin–orbit shifts, without the coupling, started from r²SCAN, in our DFT code (6 atoms): 557 s on 16 vCPUs (Intel Xeon).", "HSE06 run on the free sheet of BiOBr for its spin–orbit shifts, with the coupling, started from r²SCAN, in our DFT code (6 atoms): 3,389 s on 16 vCPUs (Intel Xeon)."]}